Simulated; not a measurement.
{"formula": "K4N2Br3", "space_group": "C2/c", "property": "Bader charges", "method": {"name": "r²SCAN+rVV10, with Bader's analysis of the density", "program": "our DFT code", "known_error": "In our tests on over 100 crystals, our DFT code's and VASP's mean charges of an element differed by 0.01 e in the median, and by about 0.3 e at most, in perchlorates, where our DFT code's match a calculation with all the electrons."}, "notes": ["A Bader charge is not an oxidation state: in a salt it's usually smaller, and in an alloy it also counts how the atoms share the space.", "Our own script averages the atoms' charges, and gives any maximum of the density on a bond between two like atoms of a non-metal or metalloid to those atoms.", "The remaining notes are on the crystal's structure and ground state.", "r²SCAN+rVV10 can choose the wrong magnetic order, or give one to a crystal that really has none."], "caution": "The crystal's structure or ground state is in some doubt; see the notes after the results.", "values": {"mean_charges_e": {"K": 0.84, "N": -0.42, "Br": -0.84}, "mean_basin_volumes_Å3": {"K": 21.9, "N": 18.9, "Br": 46.5}}, "structure": {"cell": {"a": 15.352, "b": 8.781, "c": 8.165, "beta": 92.59}, "sites": [["K", "8f", 0.0506, 0.226, 0.0116], ["K", "8f", 0.2193, 0.4268, 0.303], ["N", "8f", 0.2243, 0.2908, 0.968], ["Br", "4e", 0, 0.5114, 0.25], ["Br", "8f", 0.1321, 0.1023, 0.3876]], "relaxed_in": "r²SCAN+rVV10", "starting_structure": "a calculated one from the Alexandria database"}, "ground_state": {"method": "r²SCAN+rVV10", "program": "our DFT code", "energy_above_hull_meV_per_atom": 63, "magnetic_order": "ferromagnetic", "kind_of_order_is_decided_in_this_method": false}, "notes_on_the_results": {"notes": ["The basins leave out 4% of the cell, where the density is under 0.001 electrons per bohr³.", "The remaining notes are on the crystal's structure and ground state.", "The magnetic order is undecided, since the lowest states are too close to rank with confidence.", "Where a spin is spread over several atoms, as here, the gap in r²SCAN+rVV10 was typically about half of HSE06's in our tests."]}, "run_times": {"this_property": ["Our DFT code, r²SCAN+rVV10 single point with Bader charges (18 atoms, 84 k-points, spin-polarised): 82 s on 16 vCPUs (Intel Xeon)."]}}